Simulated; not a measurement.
{"formula": "LaY9In2", "space_group": "P4/mmm", "property": "relaxed structure and formation energy", "method": {"name": "r²SCAN", "program": "dft", "known_error": "On alloys and other crystals with few anions or none in our tests, it missed measured formation enthalpies by 0.05 eV per atom and volumes by 1.5% on average. Its competing phases and elements may have used any of our builds. Put on one zero, their energies agreed within 0.13 meV per atom in nine of ten, but about one magnetic run in fifty ended in another state."}, "notes": ["A learned potential took the relaxation's first steps, and DFT finished it. No distortion of lower symmetry was looked for, except any that an order of spins or orbitals brings, so the crystal may be unstable against one.", "The hull is built from a list of measured and predicted phases of these elements, in the same method. Most of those were relaxed by a learned potential and then loosely by DFT, which in a few left the potential's cell as it was.", "In our tests the cohesive energies of 22 transition metals missed by 0.4 eV per atom on average, and a compound carries its elements' errors in proportion.", "The states at the Fermi level are averaged over about 0.1 eV.", "A label such as Y1 counts that element's sites, in the structure's order.", "The formation energy is relative to double hcp La, hcp Y (ferromagnetic in r²SCAN, unlike the real metal; the moments lower that metal by about 40 meV per Y atom) and tetragonal In.", "Our list of phases has no other structure of this formula, so none was compared.", "r²SCAN can give a metal moments that are too large, or that the real one lacks, and can choose the wrong order."], "caution": "Some of these results are doubtful; see the notes after them.", "structure": {"cell": {"a": 4.989, "c": 14.892}, "sites": [["La", "1a", 0, 0, 0], ["Y", "1c", 0.5, 0.5, 0], ["Y", "2e", 0, 0.5, 0.5], ["Y", "2h", 0.5, 0.5, 0.3422], ["Y", "4i", 0, 0.5, 0.1769], ["In", "2g", 0, 0, 0.3388]], "relaxed_in": "r²SCAN", "before_relaxation": {"source": "a calculated one from the Alexandria database", "space_group": "P4/mmm", "cell": {"a": 4.894, "c": 15.222}, "sites": [["La", "1a", 0, 0, 0], ["Y", "1c", 0.5, 0.5, 0], ["Y", "2e", 0, 0.5, 0.5], ["Y", "2h", 0.5, 0.5, 0.3412], ["Y", "4i", 0, 0.5, 0.1781], ["In", "2g", 0, 0, 0.3403]]}}, "values": {"formation_energy_eV_per_atom": -0.18, "energy_above_hull_meV_per_atom": 70, "cohesive_energy_eV_per_atom": 4.0, "band_gap_eV": 0.0, "states_at_fermi_level_per_eV_per_atom": 0.78, "unenhanced_sommerfeld_coefficient_mJ_per_K2_per_mol_of_atoms": 1.85, "density_g_per_cm3": 5.24, "volume_Å3_per_atom": 30.89, "magnetic_order": "antiferromagnetic", "kind_of_order_is_decided_in_this_method": false, "net_moment_μB_per_formula_unit": 0.0, "dimensions_of_bonding": 3, "is_polar": false, "nearest_neighbours_Å": {"Y–Y": 3.43, "Y–In": 3.46, "La–Y": 3.53}, "neighbours": {"La": "12 Y (4 at 3.53 and 8 at 3.63 Å) [cuboctahedron]", "Y1": "4 La at 3.53 Å and 8 Y at 3.63 Å [cuboctahedron]", "Y2": "8 Y (4 at 3.43 and 4 at 3.53 Å) and 4 In at 3.46 Å [cuboctahedron]", "Y3": "8 Y (4 at 3.43 and 4 at 3.50 Å) and 4 In at 3.53 Å [cuboctahedron]", "Y4": "2 In at 3.47 Å, 8 Y (2 at 3.50, 4 at 3.53 and 2 at 3.63 Å) and 2 La at 3.63 Å [cuboctahedron]", "In": "12 Y (4 at 3.46, 4 at 3.47 and 4 at 3.53 Å) [cuboctahedron]"}, "lowest_mixture_of_other_formulas": [{"formula": "Y", "share_of_atoms": 0.472}, {"formula": "Y2In", "space_group": "P6_3/mmc", "share_of_atoms": 0.417, "formation_energy_eV_per_atom": -0.495, "structure_is_from": "the Materials Project"}, {"formula": "La3In", "space_group": "P6_3/mmc", "share_of_atoms": 0.111, "formation_energy_eV_per_atom": -0.392, "structure_is_by_analogy": true}], "energy_above_that_mixture_meV_per_atom": 70}, "notes_on_the_results": {"notes": ["The La₃In in the mixture lies 6 meV per atom below a measured form, which is in space group Pm-3m (COD 1538828).", "The magnetic order is undecided, since the lowest states are too close to rank with confidence.", "Against the structure on which the magnetic orders were first compared, the lowest one's relaxation strains the crystal by up to 2.1% and shifts atoms by up to 0.05 Å."]}, "run_times": {"relaxation_and_ground_state": ["The learned potential PET-MAD, first guess at the structure, which DFT may not use (12 atoms): 12 s on 4 vCPUs (AMD EPYC).", "r²SCAN single point (12 atoms, 32 k-points, spin-polarised): 5.0 min on 4 vCPUs (AMD EPYC).", "r²SCAN relaxation, 3 runs (12 atoms, 128 k-points, spin-polarised): from 26 s (4 steps) to 2.0 min (6 steps) on 16 vCPUs (AMD EPYC), summing to 3.3 min.", "r²SCAN single point, 21 runs (12 atoms, 128 k-points, light settings): from 15 s to 2.9 min (spin-polarised) on 4 vCPUs (AMD EPYC), summing to 26 min.", "r²SCAN single point, 52 runs (spin-polarised): from 16 s (12 atoms, 128 k-points, light settings) to 73 s (24 atoms, 64 k-points, light settings) on 16 vCPUs (AMD EPYC), summing to 34 min.", "r²SCAN single point with band energies (12 atoms, 256 k-points, bands at 85 k-points, spin-polarised): 58 s on 16 vCPUs (AMD EPYC).", "Together these used 12 vCPU-hours."]}}